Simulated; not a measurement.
{"material": "amorphous SiO₂/largely crystalline HfO₂ with an oxide layer of 75% Tc and 25% Ge", "family": "dipole layers between amorphous silica and largely crystalline hafnia", "design": {"dopant": "Ge", "codopant": "Tc", "share": 75}, "added_cations_1e14_per_cm2": {"Ge": 1.81, "Tc": 5.44}, "method": "Learned potentials made this structure. NEP89 quenched the two films, and PET-MAD relaxed them, and then, with every mass set to 25 u, melted the middle of the stack at 5000 K, held it at 3200 K for 4.5 ps, cooled it to 1400 K in 9 ps and then to 100 K, and relaxed it. r²SCAN at 500 eV (PAW, Γ point, dipole correction) then relaxed it for up to 12 steps, towards 0.12 eV/Å. Atoms tagged 0 stayed where the potentials put them, and those tagged 2 moved as one body. The undoped stacks' and crystalline oxides' values were calculated beforehand in the DFT code, with the same PAW files. A threshold shift is the vacuum step of a blank, which is the same stack with a layer of HfO₂, less this stack's. In trials with Tc alone, no chain of bonds joined the silica to the hafnia in 8 of 11 cells. The shift of such a cell is that of two separate faces with the oxide between them, and not of a bonded gate stack.", "check_against_measurements": "This method missed its check: for six elements, differences between mean shifts were 0.32 V off, where 0.25 was allowed and predicting no change gives 0.44. That supports a large change's direction, and not its size. The other quantities are unchecked. No measured shift was compared for Ge. No measured shift was compared for Tc.", "limits": "There is no silicon channel, gate metal or fixed charge, and the layer was put at the interface by hand. The potentials have no explicit long-range electrostatics. PET-MAD's energies favour large dipoles more than r²SCAN's do, so it probably exaggerates differences between layers. The slab's free faces can set its gap. The melt's height is fixed by an assumed volume for each oxide, which the added thickness mostly repeats.", "note": "This is one small glass. Its step scatters from glass to glass by 0.6 to 1.2 V, depending on the layer, so only the mean of many is a prediction. A state's shares are as the DFT code divides it among the atoms, and another division would give other shares.", "zero_of_the_shifts": "The blank only adds HfO₂ to HfO₂, which should shift nothing, yet its vacuum step lies 0.26 ± 0.05 V from that of the stack with no layer, for an unknown cause. So the zero of these shifts is unsure by about that much, and those from the blank were mostly more negative than the measured ones.", "left_out_of_the_mean_because": "the gap was under 0.2 eV", "r2SCAN": {"vacuum_step_hafnia_less_silica_eV": 1.913, "slab_gap_eV": 0.016, "highest_filled_state_shares": {"Si": 0.0, "O": 0.95, "Hf": 0.05, "Tc": 0.0, "Ge": 0.0}, "lowest_empty_state_shares": {"Si": 0.02, "O": 0.47, "Hf": 0.0, "Tc": 0.52, "Ge": 0.0}, "threshold_shift_V": -2.309, "largest_force_left_eV_per_angstrom": 0.111, "dopants": {"Ge": {"effective_coordination_number": 3.97, "oxygen_bond_angstrom": 1.753, "share_of_its_oxygens_on_Si": 0.0, "share_of_its_oxygens_on_Hf": 0.88}, "Tc": {"effective_coordination_number": 3.86, "oxygen_bond_angstrom": 1.727, "share_of_its_oxygens_on_Si": 0.27, "share_of_its_oxygens_on_Hf": 0.15}}, "Si_O_Si_bridges": 41, "oxygens_on_one_Si": 14, "O_O_bonds": 0}, "structure_from_the_learned_potentials": {"cell_angstrom": [10.5, 10.5, 32.0], "elements": "Si O O Si Si Si Si O O Si Si O Si O O O O O O Si O O Si O O O O Si O Si O Si O O O O O O Si O O O Si O Si O Si Si O Si O Si Si O O Si O O O O O O O Si O Si O O O O O O O O O O Hf O O O O O O Hf Hf O Hf Hf Hf Hf O Hf O O Hf Hf Hf O O O O O O Hf Hf O O O O O O O Hf O O Hf O O O O O Hf O Hf O O O O O O O Hf O Hf O Hf Hf O O O Hf O Hf Hf O O O Tc O O O O O O O Tc O O O Tc O O Ge Tc O O O Ge O Tc O O O O O Tc O", "tags": "111001111100101010001101100110101000101010111000011100101001101101110101111211211211111112111211211121221121112122111221211122121221121121112211111111111111111111111111111111111", "positions_angstrom": [[0.236, 0.014, 11.025], [2.906, 5.838, 12.464], [5.424, 7.165, 11.537], [3.596, 3.694, 6.399], [5.059, 10.08, 8.218], [8.682, 5.192, 12.841], [2.548, 4.444, 11.617], [10.356, 9.078, 11.759], [6.119, 2.437, 12.914], [6.205, 1.673, 19.372], [6.963, 6.134, 7.986], [6.933, 4.547, 8.276], [9.268, 8.096, 12.467], [4.485, 0.013, 5.008], [1.865, 0.102, 10.814], [4.47, 0.942, 7.522], [10.213, 1.261, 11.956], [0.477, 1.61, 7.666], [4.698, 9.013, 7.071], [1.615, 8.083, 6.857], [0.978, 4.599, 11.185], [10.305, 5.876, 9.122], [4.222, 6.594, 6.351], [9.324, 3.716, 12.75], [9.055, 3.785, 9.898], [10.227, 4.294, 7.008], [6.672, 10.283, 8.385], [3.409, 0.495, 10.527], [0.711, 2.442, 14.123], [5.058, 1.201, 6.005], [8.056, 5.252, 14.375], [3.952, 9.093, 5.607], [10.078, 0.04, 9.54], [4.401, 7.62, 5.071], [2.312, 8.982, 5.648], [0.42, 6.954, 6.785], [0.714, 3.024, 17.524], [8.428, 6.353, 7.283], [4.403, 3.285, 9.47], [5.656, 6.439, 7.094], [9.672, 6.496, 12.65], [4.059, 3.789, 7.946], [9.868, 2.224, 13.25], [3.565, 1.94, 9.838], [7.53, 3.383, 9.212], [4.502, 2.638, 5.554], [7.608, 0.792, 7.486], [0.862, 3.185, 7.483], [8.03, 2.126, 8.358], [6.964, 6.876, 11.045], [2.157, 5.048, 19.975], [0.117, 4.435, 9.817], [9.959, 5.845, 7.524], [2.048, 3.235, 6.382], [7.904, 8.07, 11.58], [10.395, 0.1, 7.919], [6.91, 6.882, 9.435], [1.39, 3.783, 8.909], [3.802, 5.15, 5.75], [4.225, 9.899, 9.598], [2.825, 7.58, 10.312], [8.996, 0.065, 7.057], [6.474, 1.817, 15.63], [2.226, 3.035, 14.253], [0.916, 9.347, 7.658], [7.984, 1.3, 15.614], [6.012, 3.028, 9.877], [3.243, 8.583, 12.808], [6.688, 1.162, 6.17], [3.713, 4.396, 10.484], [2.917, 7.122, 7.266], [7.475, 5.478, 11.744], [5.249, 1.027, 20.531], [1.296, 3.664, 22.393], [1.674, 0.873, 22.818], [6.787, 0.232, 26.992], [4.673, 2.18, 16.389], [2.096, 9.194, 17.441], [8.717, 6.008, 25.352], [5.834, 6.919, 14.419], [3.93, 2.429, 22.788], [9.981, 3.968, 24.61], [6.844, 1.748, 22.42], [6.15, 10.407, 22.152], [3.908, 4.131, 19.149], [9.108, 4.82, 22.34], [9.713, 0.631, 20.825], [5.709, 5.933, 22.078], [0.259, 2.343, 23.726], [5.315, 5.808, 25.861], [6.928, 8.584, 22.674], [5.607, 2.379, 23.96], [5.442, 5.045, 19.931], [3.628, 9.399, 25.82], [5.696, 7.012, 19.205], [10.333, 5.852, 23.743], [7.654, 7.586, 24.646], [0.724, 6.592, 22.097], [4.166, 10.36, 22.738], [9.851, 9.637, 22.175], [6.699, 4.809, 26.835], [6.287, 10.28, 13.711], [0.419, 7.509, 25.116], [5.547, 9.85, 25.801], [2.58, 6.839, 21.647], [7.282, 6.521, 20.96], [7.461, 2.674, 24.902], [6.068, 6.338, 24.029], [3.119, 7.836, 23.281], [4.707, 7.403, 20.854], [2.039, 2.471, 24.736], [3.756, 5.239, 22.241], [2.791, 0.543, 24.564], [6.113, 7.879, 25.972], [4.187, 0.443, 16.951], [8.403, 8.207, 21.265], [9.026, 4.359, 18.332], [6.432, 0.264, 24.184], [4.673, 4.095, 24.838], [9.396, 1.997, 22.246], [3.561, 6.54, 26.364], [2.97, 4.064, 23.748], [3.399, 6.712, 15.562], [8.195, 9.749, 18.289], [8.596, 9.265, 25.263], [9.94, 0.8, 24.707], [8.721, 1.526, 14.153], [8.952, 2.395, 26.941], [9.107, 7.512, 23.187], [1.888, 5.634, 24.329], [4.508, 1.286, 25.388], [7.947, 3.402, 21.719], [2.802, 2.634, 20.192], [8.229, 0.924, 25.822], [3.276, 10.113, 19.598], [10.239, 9.215, 24.111], [8.353, 4.051, 26.037], [6.301, 4.095, 22.59], [4.908, 8.365, 17.96], [3.951, 5.873, 17.962], [2.511, 7.667, 25.119], [1.506, 9.598, 24.868], [3.105, 0.886, 21.298], [1.275, 9.254, 19.239], [10.377, 2.924, 20.045], [7.486, 2.571, 19.879], [6.831, 6.231, 16.891], [10.057, 8.885, 15.432], [8.91, 8.677, 13.959], [0.398, 10.325, 15.368], [1.147, 0.414, 20.413], [9.588, 8.407, 17.037], [2.686, 3.28, 12.688], [8.273, 10.313, 16.193], [7.377, 8.136, 19.077], [2.782, 5.494, 16.533], [9.443, 0.993, 18.704], [8.771, 2.378, 16.605], [3.364, 3.707, 17.153], [5.96, 0.831, 12.441], [3.343, 2.112, 14.893], [5.448, 4.377, 15.408], [3.743, 9.617, 17.949], [3.619, 7.351, 11.762], [7.761, 10.167, 20.721], [1.332, 5.994, 17.174], [2.044, 7.748, 20.0], [1.369, 3.653, 20.652], [4.2, 0.507, 11.942], [6.533, 5.691, 15.313], [6.708, 0.534, 18.347], [9.752, 9.102, 19.625], [2.143, 4.457, 15.05], [7.054, 0.52, 11.196], [5.23, 2.642, 18.442], [9.674, 2.826, 18.133], [0.656, 7.711, 14.962]]}, "structure_after_r2SCAN": {"cell_angstrom": [10.5, 10.5, 32.0], "elements": "Si O O Si Si Si Si O O Si Si O Si O O O O O O Si O O Si O O O O Si O Si O Si O O O O O O Si O O O Si O Si O Si Si O Si O Si Si O O Si O O O O O O O Si O Si O O O O O O O O O O Hf O O O O O O Hf Hf O Hf Hf Hf Hf O Hf O O Hf Hf Hf O O O O O O Hf Hf O O O O O O O Hf O O Hf O O O O O Hf O Hf O O O O O O O Hf O Hf O Hf Hf O O O Hf O Hf Hf O O O Tc O O O O O O O Tc O O O Tc O O Ge Tc O O O Ge O Tc O O O O O Tc O", "tags": "111001111100101010001101100110101000101010111000011100101001101101110101111211211211111112111211211121221121112122111221211122121221121121112211111111111111111111111111111111111", "positions_angstrom": [[0.273, 0.035, 10.986], [2.953, 5.843, 12.467], [5.489, 7.155, 11.604], [3.596, 3.694, 6.399], [5.059, 10.08, 8.218], [8.784, 5.225, 12.793], [2.596, 4.483, 11.592], [10.433, 9.092, 11.689], [6.142, 2.475, 12.888], [6.398, 1.521, 19.184], [6.963, 6.134, 7.986], [6.933, 4.547, 8.276], [9.34, 8.122, 12.401], [4.485, 0.013, 5.008], [1.895, 0.139, 10.764], [4.47, 0.942, 7.522], [10.252, 1.303, 11.86], [0.477, 1.61, 7.666], [4.698, 9.013, 7.071], [1.615, 8.083, 6.857], [1.017, 4.644, 11.164], [10.312, 5.88, 9.114], [4.222, 6.594, 6.351], [9.41, 3.744, 12.702], [9.07, 3.792, 9.885], [10.227, 4.294, 7.008], [6.672, 10.283, 8.385], [3.433, 0.523, 10.513], [0.818, 2.4, 14.018], [5.058, 1.201, 6.005], [8.199, 5.323, 14.34], [3.952, 9.093, 5.607], [10.08, 0.044, 9.518], [4.401, 7.62, 5.071], [2.312, 8.982, 5.648], [0.42, 6.954, 6.785], [1.004, 2.782, 17.305], [8.428, 6.353, 7.283], [4.424, 3.317, 9.474], [5.656, 6.439, 7.094], [9.758, 6.528, 12.566], [4.059, 3.789, 7.946], [9.956, 2.243, 13.182], [3.6, 1.966, 9.831], [7.546, 3.391, 9.216], [4.502, 2.638, 5.554], [7.608, 0.792, 7.486], [0.862, 3.185, 7.483], [8.03, 2.126, 8.358], [7.0, 6.893, 11.046], [2.367, 4.902, 19.771], [0.133, 4.448, 9.823], [9.959, 5.845, 7.524], [2.048, 3.235, 6.382], [7.972, 8.093, 11.516], [10.395, 0.1, 7.919], [6.902, 6.879, 9.429], [1.39, 3.783, 8.909], [3.802, 5.15, 5.75], [4.237, 9.914, 9.594], [2.888, 7.666, 10.386], [8.996, 0.065, 7.057], [6.651, 1.847, 15.557], [2.356, 2.945, 14.127], [0.916, 9.347, 7.658], [8.145, 1.274, 15.55], [6.029, 3.045, 9.882], [3.391, 8.584, 12.973], [6.688, 1.162, 6.17], [3.746, 4.46, 10.435], [2.917, 7.122, 7.266], [7.556, 5.496, 11.716], [5.511, 0.845, 20.374], [1.557, 3.474, 22.222], [1.937, 0.68, 22.607], [7.063, 0.012, 26.796], [4.798, 1.987, 16.24], [2.446, 8.869, 17.188], [8.993, 5.789, 25.156], [6.094, 7.146, 14.677], [4.204, 2.204, 22.6], [10.257, 3.748, 24.415], [7.136, 1.537, 22.234], [6.434, 10.197, 21.961], [4.101, 3.996, 18.926], [9.359, 4.576, 22.208], [10.059, 0.403, 20.667], [5.954, 5.725, 21.913], [0.531, 2.11, 23.534], [5.591, 5.589, 25.666], [7.227, 8.381, 22.432], [5.884, 2.164, 23.787], [5.673, 4.865, 19.64], [3.903, 9.18, 25.624], [6.057, 6.824, 19.069], [10.618, 5.648, 23.611], [7.93, 7.367, 24.45], [0.986, 6.332, 21.918], [4.438, 10.142, 22.516], [10.132, 9.407, 21.99], [6.975, 4.59, 26.64], [6.322, 10.332, 13.711], [0.695, 7.29, 24.92], [5.823, 9.631, 25.606], [2.837, 6.621, 21.466], [7.557, 6.268, 20.78], [7.737, 2.455, 24.707], [6.356, 6.122, 23.826], [3.442, 7.579, 23.096], [4.991, 7.195, 20.663], [2.315, 2.252, 24.541], [4.019, 5.001, 22.015], [3.067, 0.324, 24.369], [6.389, 7.659, 25.776], [4.47, 0.168, 16.602], [8.705, 7.99, 21.07], [9.458, 4.271, 18.223], [6.708, 0.044, 23.989], [4.949, 3.876, 24.643], [9.675, 1.8, 22.033], [3.836, 6.32, 26.168], [3.252, 3.834, 23.561], [3.498, 6.634, 15.324], [8.44, 9.637, 18.205], [8.872, 9.046, 25.068], [10.216, 0.58, 24.511], [8.813, 1.526, 14.059], [9.228, 2.176, 26.746], [9.388, 7.287, 23.001], [2.164, 5.415, 24.134], [4.783, 1.066, 25.193], [8.169, 3.165, 21.511], [3.062, 2.493, 20.021], [8.505, 0.705, 25.627], [3.586, 9.994, 19.263], [10.513, 9.0, 23.936], [8.629, 3.832, 25.841], [6.546, 3.88, 22.368], [5.296, 8.156, 17.759], [4.022, 5.801, 17.766], [2.786, 7.448, 24.924], [1.782, 9.379, 24.672], [3.399, 0.7, 21.082], [1.598, 9.097, 18.979], [10.671, 2.732, 19.868], [7.644, 2.475, 19.655], [7.032, 5.922, 16.964], [10.239, 8.959, 15.299], [9.008, 8.745, 13.873], [0.58, 10.401, 15.315], [1.476, 0.235, 20.183], [9.839, 8.376, 16.884], [2.756, 3.229, 12.547], [8.47, 10.267, 16.059], [7.732, 7.954, 18.976], [2.929, 5.434, 16.35], [9.688, 0.875, 18.558], [8.972, 2.326, 16.522], [3.599, 3.614, 16.935], [5.98, 0.865, 12.438], [3.486, 1.992, 14.699], [5.543, 4.512, 15.121], [4.077, 9.366, 17.673], [3.669, 7.4, 11.84], [8.072, 10.004, 20.5], [1.439, 5.881, 16.951], [2.298, 7.667, 19.909], [1.638, 3.498, 20.493], [4.24, 0.516, 11.926], [6.699, 5.73, 15.31], [6.921, 0.383, 18.173], [10.079, 8.97, 19.431], [2.282, 4.365, 14.9], [7.055, 0.541, 11.181], [5.338, 2.413, 18.271], [9.989, 2.696, 17.998], [0.808, 7.822, 14.693]]}, "run_times": ["melt and quench of 2 cells with the learned potential PET-MAD, 64 runs (177 atoms): 2,318 to 9,558 s each on 4 vCPUs (AMD EPYC, Intel Xeon).", "r²SCAN relaxation, 124 runs (177 atoms): 171 to 2,116 s each on 16 vCPUs (AMD EPYC, Intel Xeon).", "HSE06 single point, 3 runs (177 atoms): 938 to 993 s each on 16 vCPUs (AMD EPYC)."]}